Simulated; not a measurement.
{"formula": "CaAg5", "space_group": "F-43m", "property": "plasma frequency and Fermi velocity", "method": {"name": "r²SCAN", "program": "The DFT code and BoltzTraP2 26.3.1", "known_error": "In our tests on 28 metals, its plasma frequencies missed the measured ones by 13% in the median and were mostly too high, most of all in the magnets Fe and FeSn, at 1.7 and 2.6 times the measured."}, "notes": ["BoltzTraP2 interpolated the bands from 165 irreducible k-points. The sums over the Fermi surface are at 300 K, without spin–orbit coupling. The plasma frequency is Drude's, unscreened. All electrons are taken to have one mean free path λ, which isn't calculated. Correlations that make electrons heavier are left out."], "structure": {"cell": {"a": 7.818}, "sites": [["Ca", "4a", 0, 0, 0], ["Ag", "4c", 0.25, 0.25, 0.25], ["Ag", "16e", 0.6246, 0.6246, 0.6246]], "relaxed_in": "r²SCAN", "starting_structure": "a calculated one from the Open Quantum Materials Database"}, "values": {"plasma_frequency_eV": 5.98, "rms_fermi_velocity_1e5_m_per_s": 8.5, "resistivity_times_mean_free_path_1e-16_ohm_m2": 12.9}, "ground_state": {"method": "r²SCAN", "program": "dft", "energy_above_hull_meV_per_atom": 12, "magnetic_order": "none"}, "notes_on_the_results": {"notes": ["On their own k-mesh, these sums have 0.38 states per eV and atom at the Fermi level."]}, "run_times": {"this_property": ["r²SCAN single point with band energies, 5 runs (6 atoms, 7×7×7 k-mesh): from 12 s (bands at 35 k-points) to 48 s (bands at 320 k-points) on 4 vCPUs (AMD EPYC), summing to 2.3 min.", "BoltzTraP2, band interpolation and Boltzmann transport, 3 runs (6 atoms, 4 bands): from 8 s (35 irreducible k-points) to 12 s (165 irreducible k-points) on 4 vCPUs (AMD EPYC), summing to 28 s.", "Together these used 11 vCPU-minutes."]}}